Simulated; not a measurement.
{"formula": "GaNb(PO4)2(SO4)", "space_group": "Cc", "property": "Bader charges", "method": {"name": "r²SCAN, with Bader's analysis of the density", "program": "our DFT code", "known_error": "In our tests on over 100 crystals, our DFT code's and VASP's mean charges of an element differed by 0.01 e in the median, and by about 0.3 e at most, in perchlorates, where our DFT code's match a calculation with all the electrons."}, "notes": ["Sites are numbered by element in the order of the structure's list, and are given only where an element's atoms differ by 0.05 e or more.", "A Bader charge is not an oxidation state: in a salt it's usually smaller, and in an alloy it also counts how the atoms share the space.", "Our own script averages the atoms' charges, and gives any maximum of the density on a bond between two like atoms of a non-metal or metalloid to those atoms.", "The remaining notes are on the crystal's structure and ground state.", "In a wide-gap oxide of Ti, V, Nb, Ta, Mo or W, the gap in r²SCAN is typically 0 to 15% below the measured edge of absorption, by our tests."], "values": {"mean_charges_e": {"Ga": 2.2, "Nb": 3.0, "P": 3.92, "S": 4.17, "O": -1.43}, "charges_of_unlike_sites_e": {"O1": -1.51, "O2": -1.52, "O3": -1.42, "O4": -1.43, "O5": -1.4, "O6": -1.37, "O7": -1.39, "O8": -1.36, "O9": -1.39, "O10": -1.38, "O11": -1.5, "O12": -1.51}, "mean_basin_volumes_Å3": {"Ga": 6.5, "Nb": 9.0, "P": 2.8, "S": 3.4, "O": 15.9}}, "structure": {"cell": {"a": 14.793, "b": 8.553, "c": 8.835, "beta": 124.46}, "sites": [["Ga", "4a", -0.0067, 0.2482, -0.0013], ["Nb", "4a", 0.2157, 0.2589, 0.644], ["P", "4a", 0.0944, 0.4709, 0.8119], ["P", "4a", 0.4637, 0.4081, 0.8041], ["S", "4a", 0.2527, 0.1081, 0.3243], ["O", "4a", 0.0393, 0.3662, 0.8701], ["O", "4a", 0.0178, 0.4278, 0.1504], ["O", "4a", 0.0705, 0.1703, 0.4668], ["O", "4a", 0.1493, 0.1725, 0.1762], ["O", "4a", 0.1833, 0.427, 0.4768], ["O", "4a", 0.1658, 0.3689, 0.7686], ["O", "4a", 0.2692, 0.1291, 0.5046], ["O", "4a", 0.2532, 0.0656, 0.8017], ["O", "4a", 0.3413, 0.1763, 0.32], ["O", "4a", 0.3668, 0.3268, 0.7998], ["O", "4a", 0.4642, 0.4202, 0.3368], ["O", "4a", 0.4488, 0.3765, 0.6237]], "relaxed_in": "r²SCAN", "starting_structure": "a calculated one from the Materials Project"}, "ground_state": {"method": "r²SCAN", "program": "our DFT code", "energy_above_hull_meV_per_atom": 23, "magnetic_order": "none"}, "notes_on_the_results": {"notes": ["The basins leave out 7% of the cell, where the density is under 0.001 electrons per bohr³."]}, "run_times": {"this_property": ["Our DFT code, r²SCAN single point with Bader charges (34 atoms, 96 k-points): 52 s on 16 vCPUs (AMD EPYC)."]}}